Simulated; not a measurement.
{"formula": "Hg", "space_group": "Cmmm", "property": "relaxed structure and formation energy", "method": {"name": "r²SCAN", "program": "dft", "known_error": "On elements in our tests, it missed measured volumes by 1.5% on average. Its competing phases and elements may have used any of our builds. Put on one zero, their energies agreed within 0.13 meV per atom in nine of ten, but about one magnetic run in fifty ended in another state."}, "notes": ["A learned potential took the relaxation's first steps, and DFT finished it. No distortion of lower symmetry was looked for, except any that an order of spins or orbitals brings, so the crystal may be unstable against one.", "The values with spin–orbit coupling rest on a further run, with no atom moved. All the others leave it out.", "The hull is built from a list of measured and predicted phases of these elements, in the same method. Most of those were relaxed by a learned potential and then loosely by DFT, which in a few left the potential's cell as it was.", "The states at the Fermi level are averaged over about 0.1 eV."], "values": {"formation_energy_eV_per_atom": -0.01, "energy_above_hull_meV_per_atom": 0, "cohesive_energy_eV_per_atom": 0.47, "band_gap_eV": 0.0, "states_at_fermi_level_per_eV_per_atom": 0.27, "unenhanced_sommerfeld_coefficient_mJ_per_K2_per_mol_of_atoms": 0.65, "density_g_per_cm3": 12.64, "volume_Å3_per_atom": 26.36, "magnetic_order": "none", "formation_energy_with_spin_orbit_eV_per_atom": -0.006, "band_gap_with_spin_orbit_eV": 0.0, "states_at_fermi_level_with_spin_orbit_per_eV_per_atom": 0.28, "dimensions_of_bonding": 3, "is_polar": false, "nearest_neighbours_Å": {"Hg–Hg": 2.97}, "neighbours": {"Hg": "8 Hg (2 at 2.97, 4 at 3.19 and 2 at 3.21 Å) [hexagonal bipyramid]"}}, "measured": ["Measured on Hg (rhombohedral, R-3m): Sommerfeld coefficient 1.8 mJ/(K²·mol of atoms).", "Measured on Hg (α (trigonal), R-3m): Sommerfeld coefficient 1.81 mJ/(K²·mol of atoms).", "Measured on Hg (α, R-3m): Sommerfeld coefficient 1.79 mJ/(K²·mol of atoms).", "Measured on Hg (solid, R-3m): band gap 0 eV (a metal, no gap).", "Measured on Hg (solid): band gap 0 eV (a metal, no gap).", "Measured on Hg (solid, R-3m): cohesive energy 0.705 eV per atom.", "Measured on Hg (solid, R-3m): cohesive energy 15.5 kcal/mol, or 0.672 eV per atom (heat of sublimation at 0 K).", "Measured on Hg (solid, R-3m): cohesive energy 68 kJ/mol, or 0.705 eV per atom.", "Measured on Hg (solid, R-3m): density 14.26 g/cm³ (solid).", "Measured on Hg (rhombohedral, R-3m): density 14.382 g/cm³.", "Measured on Hg (solid, R-3m): density 14.17 g/cm³ (234.3 K, solid at melting point).", "Measured on Hg (P21/c): volume 45.13 Å³/atom (diffraction)."], "structure": {"cell": {"a": 3.214, "b": 5.521, "c": 2.971}, "sites": [["Hg", "2a", 0, 0, 0]], "relaxed_in": "r²SCAN", "before_relaxation": {"source": "a calculated one from the Materials Project", "space_group": "P2_1/c", "cell": {"a": 6.074, "b": 6.483, "c": 6.247, "beta": 113.49}, "sites": [["Hg", "2a", 0, 0, 0], ["Hg", "4e", 0.4169, 0.1427, 0.7601]]}}, "notes_on_the_results": {"notes": ["The crystal's structure is within 0.1 Å of space group P6/mmm.", "The crystal's relaxation began in space group P2_1/c with 6 atoms in the primitive cell, and ended within 0.03 Å of the higher symmetry of space group Cmmm.", "The crystal's relaxation began from a learned potential's guess, far from the starting structure, from which it couldn't be completed.", "The formation energy is relative to solid Hg.", "Another structure of this formula, one from the Materials Project in space group I4/mmm, lies 4 meV per atom above the crystal, which counts as a tie, and its volume is about 2% larger.", "No lower state came from starting with parallel spins."]}, "run_times": {"relaxation_and_ground_state": ["The learned potential PET-MAD, first guess at the structure, which DFT may not use (6 atoms): 13 s on 4 vCPUs (AMD EPYC).", "r²SCAN single point, 7 runs: from 5 s (1 atom, 320 k-points, spin-polarised) to 16 s (6 atoms, 192 k-points, spin-polarised, light settings) on 4 vCPUs (AMD EPYC), summing to 70 s.", "r²SCAN relaxation, 4 runs: from 14 s (6 atoms, 528 k-points, 7 steps) to 22 s (1 atom, 8,712 k-points, 9 steps) on 16 vCPUs (AMD EPYC), summing to 69 s.", "r²SCAN relaxation, 6 runs: from 17 s (6 atoms, 96 k-points, 7 steps) to 28 s (1 atom, 3,584 k-points, 10 steps) on 4 vCPUs (AMD EPYC), summing to 2.2 min.", "r²SCAN single point with band energies (1 atom, 1,680 k-points, bands at 1,977 k-points): 13 s on 4 vCPUs (AMD EPYC).", "r²SCAN single point with density of states (1 atom, 6,156 k-points): 21 s on 4 vCPUs (AMD EPYC).", "r²SCAN+SOC single point with density of states (1 atom, 6,156 k-points): 17 s on 16 vCPUs (AMD EPYC).", "Together these used 39 vCPU-minutes."]}}